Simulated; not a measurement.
{"formula": "Ba2IrO4", "space_group": "I4/mmm", "property": "electron–phonon coupling and superconductivity", "method": {"name": "An attempt at harmonic phonons and their coupling to the electrons by linear response in r²SCAN, without spin–orbit coupling", "program": "dft", "known_error": "In our tests, several metals that have been made had an imaginary phonon in PBEsol, and of the 48 that didn't, three had one in r²SCAN."}, "notes": ["The run wasn't on the structure given, but on the one to which it relaxes again in r²SCAN without moments.", "The remaining notes are on the crystal's structure and ground state.", "Without a U, r²SCAN can turn an insulating oxide or halide with moments into a metal.", "The magnetic orders were compared without spin–orbit coupling, which is strong on Ir, and can change which is lowest.", "r²SCAN can give a metal moments that are too large, or that the real one lacks, and can choose the wrong order."], "caution": "The crystal's structure or ground state is in some doubt; see the notes after the results.", "structure": {"cell": {"a": 4.011, "c": 13.372}, "sites": [["Ba", "4e", 0, 0, 0.3546], ["Ir", "2a", 0, 0, 0], ["O", "4c", 0, 0.5, 0], ["O", "4e", 0, 0, 0.1544]], "relaxed_in": "r²SCAN", "starting_structure": "a calculated one from the Materials Project"}, "values": {"electron_phonon_coupling_lambda": null, "superconducting_temperature_K": null}, "ground_state": {"method": "r²SCAN", "program": "dft", "energy_above_hull_meV_per_atom": 14, "magnetic_order": "ferromagnetic", "kind_of_order_is_decided_in_this_method": false}, "notes_on_the_results": {"notes": ["No value is given. The ground state has moments, which a run in PBEsol didn't keep, and this calculation is of the crystal without them.", "In r²SCAN it has an imaginary harmonic phonon, of 3.2i meV at q = (0.5, 0.5, 0) in the reciprocal axes of the cell that is given, but the energy's curvature along that mode is only −0.04 eV/Å². That is small enough to be an error of the meshes or the functional. In that phonon, O has 100% of the atoms' mean square displacement. That displacement is 100% in the plane of a and b. Of the mean square motion between O and its nearest neighbours (Ir), nearly all is across the bonds. The run stops at the first phonon past about 2.5i meV, so any that it hadn't reached may be more strongly imaginary. There were 2 runs, in which the phonons' mesh, the k-points and the Fermi surface's mesh stood for supercells of the following widths. At 11, 34 and 91 Å, a calculated phonon was imaginary, at 2.0i meV. At 11, 45 and 91 Å, a calculated phonon was imaginary, at 3.2i meV.", "The remaining notes are on the crystal's structure and ground state.", "The magnetic order is undecided, since the lowest states are too close to rank with confidence.", "Spin–orbit coupling takes the ground state's largest spin moment from 0.41 to 0.21 μB."]}, "run_times": {"this_property": ["r²SCAN single point, 2 runs (7 atoms): 6 s (100 k-points) and 10 s (800 k-points) on 4 vCPUs (AMD EPYC).", "r²SCAN relaxation (7 atoms, 400 k-points, 5 steps): 9 s on 4 vCPUs (AMD EPYC).", "r²SCAN DFPT electron–phonon coupling with its ground state, Boltzmann resistivity and Eliashberg equations, stopped early after an imaginary phonon, 2 runs (7 atoms, 16-point q-mesh): 19 min (432 k-points) and 38 min (1,024 k-points) on 60 vCPUs (Intel Xeon).", "Together these used 57 vCPU-hours."]}}